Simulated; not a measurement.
{"formula": "VAl12", "space_group": "Im-3", "property": "optical response and colour of a metal", "method": {"name": "r²SCAN", "program": "dft", "known_error": "In our tests on 21 metals, its reflectance near 633 nm missed the measured one by 4 percentage points in the median, but by 19 to 28 in copper, TiN and AuAl₂, and in an earlier test by 38 in VN."}, "notes": ["The spectrum is that of independent particles, without local fields or spin–orbit coupling. The free electrons' damping isn't calculated, but taken as 0.1 eV. The transitions between bands are smeared by 0.1 eV, and their lifetimes, which would smooth peaks and dips, are left out.", "A reflectance is a flat surface's at normal incidence, and the colour is that of its mirror reflection in daylight. They and ε are means over polarisations. The film is free-standing and has that mean ε, and the sunlight is AM1.5G. The sphere is far smaller than the wavelength, and a value for a range is a mean over photon energy.", "These are the figures of the magnetic order that is given, and can change much with that order. The plasma energy and colour can be far off if the moments are false.", "The lowest plasmon is taken as the first energy at which ε₁ rises through zero with an ε₂ under 2, or under 5 if that zero is sharp. The strongest peak of energy loss can lie far higher. Over 8 eV ε₁ often grazes zero, so the plasmon can be many eV wide, and another zero could have counted. Its energy hasn't been tested against measurement.", "The remaining notes are on the crystal's structure and ground state.", "r²SCAN can give a metal moments that are too large, or that the real one lacks, and can choose the wrong order."], "values": {"unscreened_plasma_energy_of_free_electrons_eV": 4.19, "lowest_plasmon_eV": 16.41, "interband_onset_eV": null, "reflectance_percent": {"450 nm": 74, "550 nm": 73, "633 nm": 74, "650 nm": 74}, "permittivity_at_633_nm": {"ε1": -22, "ε2": 45}, "interband_ε2": {"0.5 eV": 111, "0.75 eV": 90, "1 eV": 87, "1.25 eV": 77, "1.5 eV": 62, "2 eV": 43, "3 eV": 22, "5 eV": 4.7}, "plasmonic_quality_−ε1/ε2_at_633_nm": 0.47, "colour_CIELAB": {"L*": 89, "a*": 0, "b*": 0, "C*": 1}, "sunlight_absorbed_by_an_opaque_piece_percent": 26, "daylight_through_a_10_nm_film_percent": 8, "absorption_of_a_small_sphere_in_water_um2_per_um3": {"400 to 700 nm": 6.7, "700 to 1350 nm": 2.1}, "mean_interband_ε2_from_800_to_2500_nm": 84}, "structure": {"cell": {"a": 7.524}, "sites": [["V", "2a", 0, 0, 0], ["Al", "24g", 0, 0.1863, 0.3066]], "relaxed_in": "r²SCAN", "starting_structure": "a calculated one, made by putting other elements into a structure from the Materials Project or the Crystallography Open Database and relaxing it with the learned potential PET-OMat"}, "ground_state": {"method": "r²SCAN", "program": "dft", "energy_above_hull_meV_per_atom": 35, "magnetic_order": "ferromagnetic"}, "notes_on_the_results": {"notes": ["The mean ε₁ first rises through zero at 0.66 eV, but with an ε₂ of 99 that is too damped to count as a plasmon. The lowest zero that is sharp, or has little loss, is the plasmon at 16.41 eV.", "The mean ε₂ of the transitions between bands is already over 1 at 0.3 eV, the lowest energy that is looked at, so no onset is given. A clear window, in which it stays under 1 just above the plasmon, is looked for only where the plasmon lies under 5 eV.", "The absorption of a small sphere of it in water has no strong, clear peak between 0.5 and 5 eV, but rises to 37 μm² per μm³ by 5 eV. The sphere's plasmon needs ε₁ near −3.5 and a small ε₂."]}, "run_times": {"this_property": ["r²SCAN single point with independent-particle optics (13 atoms, 8×8×8 k-mesh, 69 empty bands, spin-polarised): 2.1 min on 16 vCPUs (AMD EPYC)."]}}